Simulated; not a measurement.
{"material": "amorphous Ge₄₅Si₁₈Se₃₇", "family": "selector and phase-change alloys", "design": {"base": "Ge", "second": "Se", "second_percent": 37, "third": "Si", "third_percent": 18, "fourth": null, "fourth_percent": 0}, "nominal_atomic_percent": {"Ge": 45.0, "Se": 37.0, "Si": 18.0}, "method": "One cell of this glass, which learned potentials quenched from the melt and DFT then relaxed. One cell's values scatter about the glass's. The melts were cooled under a load, which was chosen to bring six trial glasses near their measured densities. So fast a quench leaves more disorder than a real glass has, and the composition may really crystallise or unmix. VASP then calculated the cells in r²SCAN+rVV10 at one k-point, without spin. A cell counts as relaxed if no force is over 0.15 eV/Å. A learned potential proposes how the ions follow a strain or a field, and directions in which it slides are pinned. That can leave one cell's modulus a fifth too high. The moduli are Voigt's averages, an upper bound. Neighbours are counted within 0.4 Å of the sum of their covalent radii but not across four-membered rings, and their means are over the atoms. The mean bond length averages each kind of bond's median. The formation energy is from the elements' crystals and molecules, whose runs had their own cutoff and k-meshes, with no correction. The electrons' responses are plain r²SCAN's. The spectrum is of independent electrons on a finer mesh, with the empty bands raised by HSE06's shift. Tauc's line is fitted where α is 100,000 to 400,000 per cm. The index is at 1550 nm, from that spectrum alone. The index leaves out the defects' absorption, below the Tauc gap or under 0.25 eV in r²SCAN. A nearly gapless cell's index can be a fifth from the others'.", "check_against_measurements": {"summary": "Against measurements on chalcogenide films and glasses, this method's mean error, and its root-mean-square error in a change, were: density 3% low and 4% (32 cases, and 1 with no value); Young's modulus 14% low and 20% (32 cases); index 7% high and 11% (18 cases); dielectric constant κ 4% high and 24% (8 cases, and 2 with no value); Tauc gap 22% low and 29% (27 cases). Over amorphous materials of all sorts, they were 1% high and 2% for 50 bond lengths, and 1% high and 13% for 53 coordination numbers. Between like materials the Tauc gap did no better than predicting no change. There were too few cases to judge dielectric constant κ. No formation energy or thermal conductivity was compared.", "properties": {"density": {"bar": "met", "least_change_taken_as_resolved": "10%"}, "Young's modulus": {"bar": "missed, with an error in a change of 20%, against a bar of 13% and 44% for predicting no change", "least_change_taken_as_resolved": "22%"}, "refractive index": {"bar": "missed, with an error in a change of 11%, against a bar of 3.5% and 22% for predicting no change", "least_change_taken_as_resolved": "13%"}, "mean bond length": {"bar": "missed, with an error in a change of 2.7% among films, against a bar of 2% and 22% for predicting no change", "least_change_taken_as_resolved": "4%"}, "mean coordination number": {"bar": "missed, with an error in a change of 13% (15% among films), against a bar of 10% and 69% for predicting no change", "least_change_taken_as_resolved": "17%"}}, "failed": {"Tauc gap, between like materials": "an error in a change of 29%, against a bar of 9% and 24% for predicting no change"}}, "atoms_in_the_cell": {"Ge": 45, "Se": 37, "Si": 18}, "density_g_per_cm3": 4.229, "youngs_modulus_gpa": 41.476, "mean_coordination": 3.22, "mean_bond_length_angstrom": 2.41, "formation_energy_ev_per_atom": -0.073, "static_dielectric_constant": 14.782, "refractive_index": 3.618, "tauc_gap_ev": 0.785, "bulk_modulus_gpa": 29.791, "shear_modulus_gpa": 16.355, "electronic_dielectric_constant": 11.035, "hse06_gap_between_levels_at_gamma_ev": 0.99, "failures": [], "structure_from_the_learned_potential": {"cubic_cell_side_angstrom": 13.827, "positions_angstrom": {"Ge": [[5.022, 3.634, 10.491], [10.785, 11.17, 9.73], [7.697, 7.481, 12.805], [4.624, 6.655, 8.343], [11.811, 5.975, 2.756], [8.599, 3.917, 11.756], [9.94, 7.744, 11.709], [13.383, 2.589, 3.352], [6.909, 11.434, 11.48], [8.964, 12.342, 13.068], [7.31, 4.133, 9.679], [6.248, 9.385, 5.676], [4.006, 11.139, 6.123], [4.165, 8.006, 10.38], [3.917, 6.221, 2.183], [4.271, 7.671, 6.026], [10.883, 4.277, 12.604], [7.082, 6.26, 8.474], [3.288, 4.68, 8.947], [13.076, 7.786, 13.536], [4.865, 1.211, 10.334], [9.899, 0.096, 1.381], [3.948, 10.117, 9.183], [12.36, 5.797, 5.235], [7.229, 12.158, 9.101], [6.246, 10.223, 8.007], [4.95, 4.297, 12.878], [6.311, 8.845, 11.284], [2.436, 6.907, 11.76], [6.284, 0.467, 8.478], [0.679, 3.628, 11.993], [1.557, 2.456, 1.809], [11.168, 2.152, 2.194], [11.964, 6.331, 11.826], [8.598, 7.034, 2.66], [1.226, 5.3, 10.25], [10.967, 9.308, 13.32], [7.527, 7.29, 4.863], [9.755, 8.902, 9.521], [7.859, 2.33, 8.029], [8.428, 5.658, 6.503], [13.009, 6.628, 9.517], [1.185, 4.475, 0.394], [2.021, 6.877, 5.137], [10.47, 4.332, 1.261]], "Se": [[2.004, 13.725, 4.586], [8.061, 3.342, 5.879], [8.184, 1.62, 12.431], [12.85, 1.376, 0.548], [4.904, 12.983, 11.889], [9.08, 10.386, 0.874], [4.067, 12.654, 1.636], [9.833, 1.185, 8.852], [0.354, 11.765, 1.647], [3.175, 3.838, 3.32], [2.046, 1.644, 12.19], [12.394, 0.492, 6.305], [6.666, 11.131, 3.988], [11.253, 11.49, 12.115], [7.901, 4.183, 1.459], [2.962, 10.212, 3.833], [2.261, 10.167, 7.498], [1.724, 7.382, 2.699], [13.825, 7.517, 6.122], [12.886, 11.287, 8.61], [12.33, 0.773, 10.878], [4.439, 0.09, 6.958], [11.598, 4.713, 8.718], [1.145, 0.902, 8.61], [13.047, 10.768, 5.035], [4.936, 2.322, 0.448], [10.753, 8.258, 7.405], [5.519, 5.976, 4.824], [1.096, 8.783, 12.401], [10.521, 12.306, 3.117], [9.767, 11.817, 6.533], [1.285, 12.046, 11.361], [5.297, 9.15, 1.054], [10.766, 8.098, 2.956], [7.553, 0.457, 2.164], [13.718, 3.76, 5.611], [3.298, 3.398, 6.877]], "Si": [[4.899, 10.764, 2.638], [7.442, 8.535, 9.217], [12.052, 12.065, 6.622], [12.747, 12.329, 3.373], [13.567, 0.417, 4.36], [0.758, 0.383, 10.797], [7.185, 5.162, 13.223], [3.253, 0.187, 8.913], [10.713, 5.99, 7.088], [2.205, 12.23, 2.894], [12.456, 2.492, 12.388], [7.585, 8.599, 1.093], [2.119, 4.467, 5.246], [3.182, 5.669, 13.698], [7.181, 2.046, 0.62], [3.33, 12.136, 10.316], [9.419, 12.764, 8.58], [0.001, 6.302, 1.44]]}}, "structure_relaxed_by_dft": {"cubic_cell_side_angstrom": 13.801, "positions_angstrom": {"Ge": [[5.015, 3.602, 10.514], [10.749, 11.187, 9.737], [7.82, 7.56, 12.842], [4.673, 6.602, 8.369], [11.787, 5.984, 2.637], [8.65, 3.946, 11.719], [10.124, 7.985, 11.934], [13.419, 2.575, 3.256], [6.919, 11.425, 11.334], [8.761, 12.366, 12.94], [7.308, 4.09, 9.67], [6.15, 9.2, 5.772], [3.92, 10.982, 6.166], [4.251, 7.958, 10.414], [4.015, 6.192, 2.182], [4.236, 7.491, 6.02], [10.94, 4.339, 12.559], [7.114, 6.239, 8.506], [3.283, 4.678, 8.979], [13.113, 7.973, 13.598], [4.825, 1.186, 10.26], [9.853, 0.102, 1.287], [3.927, 10.034, 9.218], [12.266, 5.815, 5.16], [7.177, 12.121, 8.956], [6.206, 10.116, 8.028], [4.987, 4.327, 12.881], [6.36, 8.866, 11.333], [2.464, 6.925, 11.735], [6.275, 0.491, 8.395], [0.713, 3.664, 11.988], [1.686, 2.397, 1.816], [11.201, 2.093, 2.187], [12.05, 6.443, 11.909], [8.516, 7.159, 2.644], [1.227, 5.339, 10.245], [11.003, 9.564, 13.765], [7.544, 7.242, 4.895], [9.831, 8.878, 9.605], [7.862, 2.33, 7.969], [8.468, 5.656, 6.543], [13.039, 6.749, 9.562], [1.3, 4.443, 0.421], [1.993, 6.746, 5.129], [10.51, 4.274, 1.228]], "Se": [[2.016, 13.688, 4.485], [8.14, 3.36, 5.84], [8.212, 1.654, 12.446], [12.818, 1.281, 0.464], [4.901, 12.977, 11.836], [7.957, 10.918, 1.022], [4.096, 12.395, 1.561], [9.796, 1.15, 8.84], [0.373, 11.725, 1.563], [3.211, 3.601, 3.466], [2.061, 1.632, 12.1], [12.361, 0.492, 6.207], [6.492, 10.941, 4.114], [11.124, 11.608, 12.093], [7.917, 4.289, 1.435], [2.825, 10.158, 3.906], [2.225, 9.914, 7.531], [1.772, 7.285, 2.716], [13.779, 7.49, 6.074], [12.83, 11.318, 8.543], [12.328, 0.895, 10.73], [4.439, 0.069, 6.872], [11.615, 4.826, 8.786], [1.16, 0.833, 8.496], [13.017, 10.739, 4.962], [4.957, 2.354, 0.488], [10.731, 8.311, 7.377], [5.56, 5.852, 4.823], [1.247, 8.835, 12.461], [10.537, 12.065, 2.823], [9.706, 11.852, 6.409], [1.254, 12.031, 11.307], [5.075, 8.727, 1.229], [10.748, 8.16, 2.695], [7.591, 0.61, 2.291], [13.625, 3.728, 5.529], [3.294, 3.38, 6.939]], "Si": [[4.787, 10.513, 2.68], [7.509, 8.501, 9.287], [11.997, 12.037, 6.536], [12.71, 12.284, 3.274], [13.542, 0.399, 4.272], [0.754, 0.408, 10.708], [7.238, 5.229, 13.151], [3.248, 0.123, 8.824], [10.724, 6.043, 7.111], [2.204, 12.147, 2.828], [12.481, 2.501, 12.359], [7.457, 8.713, 1.13], [2.093, 4.361, 5.274], [3.24, 5.743, 13.669], [7.202, 2.103, 0.672], [3.3, 12.083, 10.29], [9.39, 12.706, 8.499], [0.047, 6.282, 1.358]]}}, "run_times": ["melt and quench on a learned NEP in LAMMPS, and an anneal on PET-MAD-S 1.6, 6 runs (100 atoms): 1,246 to 1,340 s each on 4 vCPUs (AMD EPYC).", "r²SCAN+rVV10 relaxation in VASP, 6 runs (100 atoms): 429 to 1,111 s each on 16 vCPUs (AMD EPYC, Intel Xeon).", "r²SCAN response to a field in VASP, 3 runs (100 atoms): 1,269 to 6,299 s each on 16 vCPUs (AMD EPYC, Intel Xeon).", "r²SCAN+rVV10 force constants in VASP, 3 runs (100 atoms): 396 to 1,523 s each on 16 vCPUs (AMD EPYC).", "r²SCAN+rVV10 elastic constants in VASP, 6 runs (100 atoms): 600 to 1,038 s each on 16 vCPUs (AMD EPYC, Intel Xeon).", "HSE06 levels in VASP, 4 runs (100 atoms): 133 to 165 s each on 16 vCPUs (AMD EPYC).", "r²SCAN optical spectrum in VASP, 4 runs (100 atoms): 392 to 653 s each on 16 vCPUs (AMD EPYC, Intel Xeon).", "r²SCAN response to a field in VASP, with no result: 124 s on 16 vCPUs (AMD EPYC)."]}